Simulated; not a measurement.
{"formula": "Hf3ZrC2Se2", "space_group": "P3m1", "property": "Bader charges", "method": {"name": "r²SCAN, with Bader's analysis of the density", "program": "our DFT code", "known_error": "In our tests on over 100 crystals, our DFT code's and VASP's mean charges of an element differed by 0.01 e in the median, and by about 0.3 e at most, in perchlorates, where our DFT code's match a calculation with all the electrons."}, "notes": ["A Bader charge is not an oxidation state: in a salt it's usually smaller, and in an alloy it also counts how the atoms share the space.", "Our own script averages the atoms' charges, and gives any maximum of the density on a bond between two like atoms of a non-metal or metalloid to those atoms.", "Electrons between the atoms, as in an electride, count as an atom's unless the density has a maximum there.", "The values leave out spin–orbit coupling."], "values": {"mean_charges_e": {"Hf": 1.82, "Zr": 1.73, "C": -2.27, "Se": -1.32}, "mean_basin_volumes_Å3": {"Hf": 12.7, "Zr": 13.2, "C": 14.9, "Se": 23.5}}, "structure": {"cell": {"a": 3.446, "c": 12.454}, "sites": [["Hf", "1a", 0, 0, 0], ["Hf", "1a", 0, 0, 0.3095], ["Hf", "1b", "1/3", "2/3", 0.4981], ["Zr", "1b", "1/3", "2/3", 0.8092], ["C", "1c", "2/3", "1/3", 0.4035], ["C", "1c", "2/3", "1/3", 0.9089], ["Se", "1a", 0, 0, 0.6513], ["Se", "1b", "1/3", "2/3", 0.1551]], "relaxed_in": "r²SCAN", "starting_structure": "a calculated one from the Open Quantum Materials Database"}, "ground_state": {"method": "r²SCAN", "program": "our DFT code", "energy_above_hull_meV_per_atom": 0, "magnetic_order": "none"}, "run_times": {"this_property": ["Our DFT code, r²SCAN single point with Bader charges (8 atoms, 784 k-points): 44 s on 4 vCPUs (AMD EPYC)."]}}